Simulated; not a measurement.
{"formula": "Y4Te3", "space_group": "I-43d", "property": "relaxed structure and formation energy", "method": {"name": "r²SCAN+rVV10", "program": "dft"}, "notes": ["A learned potential took the relaxation's first steps, and DFT finished it. No distortion of lower symmetry was looked for, except any that an order of spins or orbitals brings, so the crystal may be unstable against one.", "The values with spin–orbit coupling rest on a further run, with no atom moved. All the others leave it out.", "The hull is built from a list of measured and predicted phases of these elements, in the same method. Most of those were relaxed by a learned potential and then loosely by DFT, which in a few left the potential's cell as it was.", "In our tests the cohesive energies of 22 transition metals missed by 0.4 eV per atom on average, and a compound carries its elements' errors in proportion.", "The formation energy is relative to hcp Y (ferromagnetic in r²SCAN+rVV10, unlike the real metal; the moments lower that metal by about 40 meV per Y atom) and trigonal Te.", "Our list of phases has no other structure of this formula, so none was compared."], "caution": "Some of these results are doubtful; see the notes after them.", "structure": {"cell": {"a": 9.092}, "sites": [["Y", "16c", 0.0723, 0.0723, 0.0723], ["Te", "12a", 0.375, 0, 0.25]], "relaxed_in": "r²SCAN+rVV10", "before_relaxation": {"source": "a calculated one from the Alexandria database", "space_group": "I-43d", "cell": {"a": 9.143}, "sites": [["Y", "16c", 0.0726, 0.0726, 0.0726], ["Te", "12a", 0.375, 0, 0.25]]}}, "values": {"formation_energy_eV_per_atom": -1.282, "energy_above_hull_meV_per_atom": 83, "cohesive_energy_eV_per_atom": 4.84, "band_gap_eV": 0.0, "states_at_fermi_level_per_eV_per_atom": 0.26, "unenhanced_sommerfeld_coefficient_mJ_per_K2_per_mol_of_atoms": 0.61, "density_g_per_cm3": 6.53, "volume_Å3_per_atom": 26.84, "magnetic_order": "none", "formation_energy_with_spin_orbit_eV_per_atom": -1.274, "band_gap_with_spin_orbit_eV": 0.0, "states_at_fermi_level_with_spin_orbit_per_eV_per_atom": 0.26, "dimensions_of_bonding": 3, "is_polar": false, "nearest_neighbours_Å": {"Y–Te": 3.04}, "neighbours": {"Y": "6 Te (3 at 3.04 and 3 at 3.26 Å) and 3 Y at 3.49 Å [YTe₆ octahedron, angles 81 to 108°]", "Te": "8 Y (4 at 3.04 and 4 at 3.26 Å)"}, "lowest_mixture_of_other_formulas": [{"formula": "Y3Te2", "space_group": "Pnma", "share_of_atoms": 0.714, "formation_energy_eV_per_atom": -1.281, "structure_is_from": "Alexandria"}, {"formula": "YTe", "space_group": "P6_3/mmc", "share_of_atoms": 0.286, "formation_energy_eV_per_atom": -1.578, "structure_is_by_analogy": true}], "energy_above_that_mixture_meV_per_atom": 83}, "notes_on_the_results": {"notes": ["The states at the Fermi level are averaged over about 0.1 eV. Its bands overlap so little that this average may be what gives it most of them, so they and the Sommerfeld coefficient are only rough.", "Through its 6 Te, Y shares faces with 5 Y, edges with 6 Y, and corners with 15 Y (Y–Te–Y 131 to 162°).", "The YTe in the mixture lies 35 meV per atom below a measured form, which is in space group Fm-3m (COD 9008769).", "No lower state came from starting with parallel spins.", "It has no gap, as the valence and conduction bands overlap, by at least 0.13 eV.", "With spin–orbit coupling it has no gap, as the valence and conduction bands overlap by at least 0.12 eV. Without it there is none, as they overlap by at least 0.13 eV. The two overlaps come from different k-points, so a change in them needn't all be the coupling's."], "on_the_method": {"known_error": "On compounds with a large volume per atom in our tests, it missed measured formation enthalpies by 0.06 eV per atom and volumes by 1.7% on average. Its competing phases and elements may have used any of our builds. Put on one zero, their energies agreed within 0.13 meV per atom in nine of ten, but about one magnetic run in fifty ended in another state."}}, "run_times": {"relaxation_and_ground_state": ["The learned potential PET-MAD, first guess at the structure, which DFT may not use (14 atoms): 10 s on 4 vCPUs (AMD EPYC).", "r²SCAN+rVV10 single point, 5 runs (14 atoms): from 9 s (5×5×5 k-mesh, light settings) to 19 s (3×3×3 k-mesh, spin-polarised) on 4 vCPUs (AMD EPYC), summing to 81 s.", "r²SCAN+rVV10 relaxation, 2 runs (14 atoms): 7 s (5×5×5 k-mesh, 3 steps) and 9 s (4×4×4 k-mesh, 5 steps) on 16 vCPUs (AMD EPYC).", "r²SCAN+rVV10 single point with band energies, 3 runs (14 atoms, 5×5×5 k-mesh): from 9 s (bands at 24 k-points) to 20 s (bands at 98 k-points) on 16 vCPUs, summing to 40 s.", "r²SCAN+rVV10 single point with band energies (14 atoms, 5×5×5 k-mesh, bands at 13 k-points): 18 s on 4 vCPUs (AMD EPYC).", "r²SCAN+rVV10 single point with density of states (14 atoms, 4×4×4 k-mesh, 8×8×8 k-mesh for the density of states): 13 s on 16 vCPUs (AMD EPYC).", "r²SCAN+rVV10+SOC single point with density of states (14 atoms, 4×4×4 k-mesh, 8×8×8 k-mesh for the density of states): 78 s on 16 vCPUs (AMD EPYC).", "r²SCAN+rVV10+SOC single point with band energies (14 atoms, 4×4×4 k-mesh, bands at 8 k-points): 17 s on 16 vCPUs (Intel Xeon).", "Together these used 51 vCPU-minutes."]}}